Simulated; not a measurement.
{"formula": "Mg2TiO4", "space_group": "P4_122", "property": "point defect", "of": {"defect": "Mg on Ti's site"}, "method": {"name": "r²SCAN supercell at one k-point, searched from several starting structures in PBEsol, relaxed in VASP, given its energies by single points in our DFT code, corrected for its size, and set against HSE06's band edges", "program": "VASP 6.6.1 for the supercells' structures, with our DFT code for their energies, our DFT code for the band edges and the permittivity, and pydefect 0.10.1 for the correction", "known_error": "This sort of defect wasn't checked systematically, but donors' levels deeper than 0.1 eV were 0.4 eV from measured ones on average, and anion vacancies' 0.6 eV, and localised holes were up to 0.8 eV too deep; formation energies were 0.5 eV off for Schottky and Frenkel pairs, nearly all in halides, and a like calculation of neutral oxygen vacancies was 0.8 eV off. All those tests but the oxygen vacancies' had VASP's energies for the supercells, and not our DFT code's. The cells weren't relaxed again in our DFT code, which would usually change the energies only slightly. A capture's relaxation and emission peak are more sensitive to that."}, "notes": ["Charges from +2 to −2 were calculated, in a supercell of 112 atoms whose images lie 11.9 Å apart. There, at one mean-value k-point, away from Γ, VASP relaxed 15 defect structures with PBEsol, and then, with r²SCAN, the best at each charge that the defect held. A relaxation stops, often at its first step in the second functional, once it is predicted to gain under 4 meV more in the first or 8 meV in the second, and that gain is counted. One that runs out of steps may have up to 50 meV left. The size correction (after Kumagai and Oba) uses a static permittivity of 13.0 to 18.7 by axis.", "This Mg has no valence electron left to give once the defect's charge is −2, so at 0 the further holes are on the host's atoms, some of which may have formed a new bond. Only the nearest neighbours are listed, so longer bonds may be left out. In such a compound of Ti, HSE06's gap may be too wide as well as too narrow, and the levels' depths err with it. The edges' error also passes into the formation energies of charged states, and of those with a shallow or localised carrier.", "The remaining notes are on the crystal's structure and ground state.", "In a wide-gap oxide of Ti, V, Nb, Ta, Mo or W, the gap in r²SCAN is typically 0 to 15% below the measured edge of absorption, by our tests."], "caution": "Some of these results are doubtful; see the notes after them.", "values": {"host_band_gap_eV": 5.23, "stable_charges": [0, -1, -2], "further_charges_may_be_stable": true, "transition_levels": [{"charges": "0/-1", "above_valence_band_eV": null, "below_conduction_band_eV": null}, {"charges": "-1/-2", "above_valence_band_eV": 2.14, "below_conduction_band_eV": 3.1, "kind": "hole localised at the defect"}], "formation_energy_with_fermi_level_at_valence_band_top_eV": {"0": 3.71, "-1": 4.71, "-2": 6.85}, "formation_energy_with_fermi_level_in_mid_gap_eV": 1.61, "growth_for_these_energies": {"favours_the_defect": "most", "chemical_potentials_from_elements_at_0_K_eV": {"Mg": -4.85, "Ti": -8.06}, "in_equilibrium_with": ["the phases into which the crystal would decompose, in its place", "O₂ gas at 1000 K and 1 bar", "solid MgO from the Materials Project"]}, "opposite_growth": {"chemical_potentials_from_elements_at_0_K_eV": {"Mg": -1.3, "Ti": -0.96}, "in_equilibrium_with": ["the phases into which the crystal would decompose, in its place", "solid MgTiO₃ from the Materials Project", "solid TiO from the Materials Project"], "adds_to_formation_energy_eV": 3.55}, "unpaired_electrons": {"0": 0, "-1": 1, "-2": 0}, "capture_of_a_carrier": {"charge_before": -1, "captures": "electron", "zero_phonon_line_eV": 3.09, "relaxation_energy_eV": 1.11, "mean_phonon_energy_meV": 62, "huang_rhys_factor": 17.9, "classical_barrier_to_nonradiative_capture_eV": 0.89, "emission_peak_if_radiative_eV": 1.99, "emission_width_at_300_K_eV": 0.68}}, "structure": {"cell": {"a": 5.978, "c": 8.396}, "sites": [["Mg", "4a", 0, 0.2485, 0], ["Mg", "4c", 0.2521, 0.2521, 0.375], ["Ti", "4b", 0.5, 0.2365, 0], ["O", "8d", 0.0266, 0.2627, 0.7523], ["O", "8d", 0.2607, 0.4831, 0.9834]], "relaxed_in": "r²SCAN", "starting_structure": "a calculated one from the Materials Cloud three-dimensional crystals database, as copied in the data set Massive Atomic Diversity"}, "ground_state": {"method": "r²SCAN", "program": "our DFT code", "energy_above_hull_meV_per_atom": 5, "magnetic_order": "none"}, "notes_on_the_results": {"notes": ["Aligned by the mean electrostatic potential, HSE06's valence-band top lies 0.74 eV below r²SCAN's, and its conduction-band bottom 0.54 eV above r²SCAN's, whose gap is 3.95 eV with the supercell's settings. Unless it is said below, a deep level stays put while those edges move, so its depth changes by that edge's shift.", "The formation energies and levels are from single points in our DFT code with r²SCAN, at the same k-point, on the structures that VASP relaxed: the perfect cell's and the defect's at charges of +2, +1, 0, −1 and −2, and also as the trapped hole distorts it. The elements' energies are our DFT code's too, as the chemical potentials are. The structures, the spins, the orbitals that decide which states count and the relaxation that follows a capture are VASP's. So are r²SCAN's own gap and band edges above, and the energy by which the perfect crystal traps a carrier, which therefore compares only roughly with the energies here.", "The level (0/−1) isn't settled, since if the localised hole comes out too deep, it comes out too near the valence band. The crossing (0/−2) doesn't depend on that, and lies 1.57 eV above the valence-band top. At the level (−1/−2) the hole is localised on a pair of O that were 3.04 Å apart. Its energy is taken from the orbital that it empties, in the distorted cell with that orbital filled, since r²SCAN would spread it out, and moves with the valence-band top from r²SCAN to HSE06.", "At a charge of −2, it has 6 O at 2.02 to 2.15 Å, where Ti had 6 O at 1.89 to 2.06 Å. At a charge of 0, it has 6 O at 1.96 to 2.06 Å, where Ti had 6 O at 1.89 to 2.06 Å, and lies 0.3 Å off the site, and 2 O atoms have moved 0.7 Å off their sites. At a charge of −1 the defect has the localised hole. It is shared by two O, which close from 3.04 to 2.74 Å and hold 46% and 42% of its orbital.", "These energies put the crystal 5 meV per atom above its competing phases of other formulas, which is within the functional's error, so it is taken as level with them, which narrows the chemical potentials' range or fixes them.", "At a charge of −1 the defect can capture an electron from the conduction-band bottom, which frees 3.09 eV. The atoms then move, by 1.7 amu^½ Å in mass-weighted distance, and give 1.11 eV to phonons, so the emission peaks at 1.99 eV. Of that relaxation, 0.35 eV is the correction for the cell's size, mostly for the ions' polarisation beyond it. The motion and its forces are only those within the cell. By the forces that set off that motion, the phonons' mean energy is 62 meV, and so the Huang–Rhys factor is 18. That makes the band 0.62 eV wide at half its height in the cold, and 0.68 eV at 300 K. The two states' parabolas cross 0.89 eV up, which is the classical barrier to capture without light. Any error in HSE06's gap passes into these energies. Stiff modes rule the phonons' mean energy, so the Huang–Rhys factor is a lower bound. The electron is taken from its band's edge, though by this method it first traps itself in this crystal, by 0.72 eV, which would lower the zero-phonon line by as much. In our tests in GaN, this method's emission peaks were 0.15 to 0.9 eV too low.", "At a charge of +1, r²SCAN's own state would be stable. It is left out, since this method can't put a further hole's energy on the same footing as the trapped first one's, so the defect may well turn positive.", "These further numbers aren't settled. A state at a charge of +1 isn't counted, since this method can't put a further, loosely held hole on the same footing as the trapped first one. If it is counted, then by r²SCAN's own states, at +2, +1, 0, −1 and −2, without the trapped one, (+1/0) lies 0.31 eV above the valence-band top.", "By this method a hole also traps itself in the perfect crystal, by 0.76 eV, so no more than the rest of its depth binds it to the defect.", "These numbers aren't settled, and are only for information. Counted from the valence-band top, the runs put the level (0/−1) at 1.00 eV.", "O₂ is taken as no richer than at 1000 K and 1 bar, and all else is at 0 K. With the Fermi level less than 1.81 eV below the conduction-band bottom its energy is below zero, so it would form until it had pushed the Fermi level back."]}, "run_times": {"this_property": ["Our DFT code, r²SCAN single point, 8 runs: from 13 s (28 atoms, 36 k-points) to 64 s (112 atoms, 1 k-point, spin-polarised, charged cell) on 4 vCPUs, summing to 5.1 min.", "Our DFT code, HSE06 single point (28 atoms, 32 k-points): 52 s on 16 vCPUs (AMD EPYC).", "Our DFT code, r²SCAN single point with band energies, 2 runs (28 atoms, 64 k-points): 22 s (bands at 4 k-points) and 34 s (bands at 14 k-points) on 4 vCPUs.", "Our DFT code, r²SCAN DFPT Γ-point phonons, permittivity and Born charges with their ground state (28 atoms, 36 k-points, further k-points of its own for the field's response): 76 s on 16 vCPUs (AMD EPYC).", "pydefect, finite-size charge corrections, 25 runs: 2 to 4 s each on 4 vCPUs, summing to 64 s.", "Its runs, timed or not, include those on the perfect crystal, and any on an element, but not those behind its hull of competing phases."]}}